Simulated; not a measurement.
{"formula": "In7Ga2Sn2", "space_group": "C2/m", "property": "Mössbauer parameters", "of": {"nucleus": "119Sn"}, "method": {"name": "r²SCAN", "program": "dft", "known_error": "In our tests its isomer shifts missed 27 measured ones by 0.12 mm/s on average, and its splittings were typically a quarter off, and too large for tin(II)."}, "notes": ["The parameters are for atoms at rest. Velocities are for the γ ray of 23.87 keV. The splitting has the sign of eQVzz, for the excited level's tabulated quadrupole moment Q of −132 mb (Stone, IAEA, INDC(NDS)-0833, 2021).", "The isomer shift is against CaSnO₃ or SnO₂, from the density at the nucleus by a straight line that is fitted to the measured shifts of 27 sites. How well it ranks similar crystals hasn't been tested.", "Spin–orbit coupling is left out, which can move the gradients at and beside In and Sn. In our tests it moved some heavy elements' by next to nothing, and Bi's in Bi₂Se₃ by over half.", "The remaining notes are on the crystal's structure and ground state.", "r²SCAN puts grey tin, the reference for Sn, about 0.1 eV per atom too far below white tin, the metal (against the real difference in Mehl et al., arXiv:2010.07168). So a metal's formation energy can be about 0.1 eV too high for each Sn atom, as our fit to measured intermetallics also finds, with a wide scatter. That changes its energy above the hull only where elemental Sn is a competing phase."], "structure": {"cell": {"a": 7.037, "b": 9.039, "c": 8.983, "beta": 101.61}, "sites": [["In", "2a", 0, 0, 0], ["In", "4i", 0.2148, 0, 0.7302], ["In", "8j", 0.1016, 0.3218, 0.8553], ["Ga", "4i", 0.2128, 0, 0.3851], ["Sn", "4h", 0, 0.2619, 0.5]], "relaxed_in": "r²SCAN", "starting_structure": "a calculated one from the Alexandria database"}, "values": {"sites": {"Sn": {"isomer_shift_mm_per_s": 2.72, "quadrupole_splitting_mm_per_s": -0.46, "Vzz_1e21_V_per_m2": 5.5, "asymmetry": 0.04, "Vzz_axis": "along a"}}}, "ground_state": {"method": "r²SCAN", "program": "dft", "energy_above_hull_meV_per_atom": 80, "magnetic_order": "none"}, "notes_on_the_results": {"notes": ["At Sn, a coarser mesh of k-points changes the quadrupole splitting by 0.03 mm/s.", "By Löwdin's projections, Sn's valence shell holds 1.51 s and 2.27 p electrons, of which the p orbital along the axis of Vzz holds 0.72 electrons, and the two across it 0.77 each on average. These counts move charge from anions to cations, so they compare only between sites with like neighbours, and to about 0.03 electron. In our tests an imbalance of under 0.2 electron followed the gradient poorly. In a few test crystals an s electron was worth about +3.6 mm/s of shift, and a p electron −0.4."]}, "run_times": {"this_property": ["r²SCAN single point with electric field gradients, 2 runs (11 atoms): 12 s (336 k-points) and 23 s (768 k-points) on 16 vCPUs (AMD EPYC).", "r²SCAN single point (11 atoms, 360 k-points): 19 s on 16 vCPUs (AMD EPYC).", "Together these used 14 vCPU-minutes."]}}